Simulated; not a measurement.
{"formula": "PrAs", "space_group": "Fm-3m", "property": "relaxed structure and formation energy", "method": {"name": "r²SCAN+rVV10", "program": "our DFT code", "known_error": "On compounds with a large volume per atom in our tests, it missed measured formation enthalpies by 0.06 eV per atom and volumes by 1.7% on average. Its competing phases and elements may have used any of our builds. Put on one zero, their energies agreed within 0.13 meV per atom in nine of ten, but about one magnetic run in fifty ended in another state."}, "notes": ["A learned potential took the relaxation's first steps, and DFT finished it. No distortion of lower symmetry was looked for, except any that an order of spins or orbitals brings, so the crystal may be unstable against one.", "The hull is built from a list of measured and predicted phases of these elements, in the same method. Most of those were relaxed by a learned potential and then loosely by DFT, which in a few left the potential's cell as it was.", "The states at the Fermi level are averaged over about 0.1 eV.", "The formation energy is relative to double hcp Pr and grey As.", "Pr is calculated as trivalent, with its 4f electrons held in the core, so their moment and levels are left out. Its PAW file is pslibrary's, regenerated with an added f projector that was set by agreement with VASP.", "Holding 4f in the core leaves false steps in formation energy from one lanthanide to the next. The energy above the hull mostly cancels these steps. A frozen 4f shell overstates the lanthanides' contraction."], "values": {"formation_energy_eV_per_atom": -1.776, "energy_above_hull_meV_per_atom": 0, "band_gap_eV": 0.0, "states_at_fermi_level_per_eV_per_atom": 0.09, "unenhanced_sommerfeld_coefficient_mJ_per_K2_per_mol_of_atoms": 0.21, "density_g_per_cm3": 6.42, "volume_Å3_per_atom": 27.92, "magnetic_order_without_4f_moments": "none", "dimensions_of_bonding": 3, "is_polar": false, "nearest_neighbours_Å": {"Pr–As": 3.03}, "neighbours": {"Pr": "6 As at 3.03 Å [PrAs₆ octahedron]", "As": "6 Pr at 3.03 Å"}, "lowest_mixture_of_other_formulas": [{"formula": "Pr6As5", "space_group": "C2/m", "share_of_atoms": 0.786, "formation_energy_eV_per_atom": -1.595, "structure_is_from": "Alexandria"}, {"formula": "PrAs2", "space_group": "P2_1/c", "share_of_atoms": 0.214, "formation_energy_eV_per_atom": -1.186, "structure_is_from": "the Materials Project"}], "energy_above_that_mixture_meV_per_atom": -268}, "measured": ["Measured at an unlisted temperature: a = 5.997 Å (Wyckoff, Crystal Structures, volume 1, 1963; COD 9008698). The relaxed volume is 3.6% larger.", "Measurements find no magnetic order, at 4.2 K, by magnetic susceptibility (Guertin et al., Physical Review B, 1975). The calculation holds the 4f electrons of Pr in the core, and so leaves out their moments.", "Measured: density 6.606 g/cm³ (NaCl type).", "Measured: formation enthalpy -73.4 kcal/mol (NaCl structure).", "Measured: formation enthalpy -73.4 kcal/mol, or -1.59 eV/atom (NaCl structure).", "Measured: volume 26.96 Å³/atom (diffraction)."], "structure": {"cell": {"a": 6.068}, "sites": [["Pr", "4a", 0, 0, 0], ["As", "4b", 0.5, 0.5, 0.5]], "relaxed_in": "r²SCAN+rVV10", "before_relaxation": {"source": "a measured one from the Crystallography Open Database", "space_group": "Fm-3m", "cell": {"a": 5.997}, "sites": [["Pr", "4a", 0, 0, 0], ["As", "4b", 0.5, 0.5, 0.5]]}}, "notes_on_the_results": {"notes": ["Through its 6 As, Pr shares edges with 12 Pr, and corners with 6 Pr (Pr–As–Pr 180°).", "Learned potentials relaxed some other structures of this formula and put them higher, and DFT didn't calculate them. The nearest is in space group P4/mmm, and is estimated to lie about 410 meV per atom higher.", "The relaxed crystal is itself among the listed phases, one from the Materials Project, and the Materials Project or the COD lists a sample in its space group.", "No lower state came from starting with parallel spins.", "It has no gap, as the valence and conduction bands overlap, by at least 0.66 eV."]}, "run_times": {"relaxation_and_ground_state": ["Our DFT code, r²SCAN+rVV10 single point, 4 runs (2 atoms): from 4 s (6×6×6 k-mesh, spin-polarised) to 7 s (1,024 k-points, spin-polarised, light settings) on 4 vCPUs, summing to 22 s.", "Our DFT code, r²SCAN+rVV10 relaxation, 2 runs (2 atoms): 5 s (12×12×12 k-mesh, 4 steps) and 9 s (16×16×16 k-mesh, 2 steps) on 4 vCPUs.", "Our DFT code, r²SCAN+rVV10 single point with band energies, 3 runs (2 atoms, 9×9×9 k-mesh): from 4 s (bands at 132 k-points) to 6 s (bands at 413 k-points) on 4 vCPUs (AMD EPYC), summing to 14 s.", "Together these used 3.3 vCPU-minutes."]}}